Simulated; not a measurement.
{"formula": "CoFeP2O7", "space_group": "P1", "property": "effective masses", "method": {"name": "r²SCAN+U without spin–orbit coupling or phonons, as the bare bands' conductivity masses, averaged over each edge's carriers at 300 K", "program": "The DFT code and BoltzTraP2 26.3.1"}, "notes": ["A carrier's mass is the harmonic mean over directions.", "The distance to the next band is the least at one k-point, among the states within 0.1 eV of the edge.", "The moments are held in their order, which a real crystal may have lost at 300 K. Another order, even of nearly the same energy, can halve or double a heavy mass.", "Values are capped at 50 mₑ. A heavier mass is only rough, and the interpolation's noise can make it far too light.", "These masses can depend strongly on the U, and with the same U two codes differed by a quarter in one of our tests. Real carriers in such a crystal may hop as small polarons, which are left out.", "The remaining notes are on the crystal's structure and ground state.", "In our tests on oxides, the gap in r²SCAN with a U missed measured ones by 0.5 eV on average, and was about as often too wide as too narrow.", "r²SCAN+U can choose the wrong magnetic order, or give one to a crystal that really has none."], "caution": "Some of these results are doubtful; see the notes after them.", "values": {"electron_mass_mₑ": "over 50", "electron_masses_by_direction_mₑ": {"at 11° from [101]": "over 50", "at 22° from [10−1]": "over 50", "normal to the ac plane": "over 50"}, "electron_density_of_states_mass_mₑ": 26, "effective_density_of_conduction_states_at_300_K_per_cm3": 3.3e+21, "distance_to_the_next_conduction_band_of_its_spin_eV": 0.61, "hole_mass_mₑ": "over 50", "hole_masses_by_direction_mₑ": {"at 20° from a": 34, "at 15° from [101]": "over 50", "normal to the ac plane": "over 50"}, "hole_density_of_states_mass_mₑ": 22, "effective_density_of_valence_states_at_300_K_per_cm3": 2.6e+21, "distance_to_the_next_valence_band_of_its_spin_eV": 0.89}, "structure": {"cell": {"a": 4.496, "b": 5.243, "c": 5.432, "alpha": 103.83, "beta": 97.75, "gamma": 98.6}, "sites": [["Co", "1a", 0, 0, 0], ["Fe", "1a", 0.0317, 0.369, 0.6108], ["P", "1a", 0.4172, 0.8991, 0.5319], ["P", "1a", 0.6012, 0.4642, 0.1043], ["O", "1a", 0.2368, 0.0551, 0.3836], ["O", "1a", 0.224, 0.7646, 0.6942], ["O", "1a", 0.2988, 0.3052, 0.9403], ["O", "1a", 0.5021, 0.6556, 0.3393], ["O", "1a", 0.7235, 0.065, 0.6831], ["O", "1a", 0.7804, 0.6278, 0.9597], ["O", "1a", 0.7908, 0.2941, 0.2272]], "relaxed_in": "r²SCAN+U (U = 2.3 eV on Co and 2.5 eV on Fe)", "starting_structure": "a calculated one from the Open Quantum Materials Database"}, "ground_state": {"method": "r²SCAN+U", "program": "dft", "energy_above_hull_meV_per_atom": 5, "magnetic_order": "antiferromagnetic"}, "notes_on_the_results": {"notes": ["Electrons: 67 mₑ at 11° from [101], 210 at 22° from [10−1] and 3500 normal to the ac plane, with a harmonic mean of 150. Their density-of-states mass, with all bands and valleys, is 25.9 mₑ. At the edge's own wavevector, the next band of its spin lies 0.73 eV higher. Among the states within 0.1 eV of the edge, that vertical distance falls to about 0.61 eV.", "Holes: 34.2 mₑ at 20° from a, 55 at 15° from [101] and 6600 normal to the ac plane, with a harmonic mean of 63. Their density-of-states mass, with all bands and valleys, is 22.1 mₑ. At the edge's own wavevector, the next band of its spin lies 1.05 eV lower. Among the states within 0.1 eV of the edge, that vertical distance falls to about 0.89 eV.", "The magnetic cell is twice as large as the crystal's primitive cell. That folds the bands, so the next band can be the same one, brought from another wavevector."], "on_the_method": {"known_error": "We have no test on magnets or on bands as narrow as its electrons' and holes', whose masses depend strongly on the functional and the U, and whose real carriers often hop as small polarons."}}, "run_times": {"this_property": ["r²SCAN+U single point with band energies, 4 runs (22 atoms, 180 k-points, spin-polarised): from 52 s (bands at 40 k-points) to 1.9 min (bands at 320 k-points) on 16 vCPUs (AMD EPYC), summing to 5.7 min.", "BoltzTraP2, band interpolation and Boltzmann transport (22 atoms, 4 bands, 122 irreducible k-points): 3 s on 4 vCPUs (AMD EPYC).", "Together these used 91 vCPU-minutes."]}}